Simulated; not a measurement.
{"property": "binding of a point defect to a dislocation", "host": "GaP", "host_structure": "zinc-blende", "dislocation": "Lomer edge dislocation", "burgers_vector": "1/2⟨110⟩, 3.86 Å long", "line": "⟨110⟩", "glide_plane": "{001}", "core": "Ga core", "form": "5/7 ring (rings as seen along the line)", "defect": "C in place of P", "series": ["Substitutes for P, and its vacancy, at the Lomer edge dislocation (Ga core) in GaP, by defect", "C in place of P at the dislocations of GaP, by dislocation"], "definition": "The defect's energy in the perfect crystal less that at its best place found at the core, each over the same cell without it, so that a positive value means attraction. The defect is defined by the atoms added and removed, and may take any shape. The main value has the Fermi level at the middle of each method's own gap, and on each side the charge that HSE06 makes stable there, among those found. The cores' own bands keep their filling.", "cell": "A periodic cell of 560 atoms, 15.4 Å long along the line, has two straight dislocations of opposite sign. Each lies 19 Å from the nearest other, and the cell was strained to cancel its mean stress, except along the line. The two cores are chemically unlike, and can carry opposite charges, which shifts each one's electrostatic potential. One dislocation takes the defect.", "method": "Plane-wave PAW DFT in our DFT code, at 0 K, with no vibrations or spin–orbit coupling. Every run has a cutoff of 330 eV (the middle of its fade, and below the program's default for many elements) and Gaussian smearing of 0.01 eV. r²SCAN relaxed the structures, at its own lattice. The values in HSE06 and a dielectric-dependent r²SCAN hybrid (10.7% exact exchange, which is 1/ε∞ in r²SCAN) are single points on those. Each supercell's energy follows our DFT code's search for lower electronic states, magnetic ones included. The reference is a perfect supercell of 576 atoms with the same length along the line. Forces are under 0.02 eV/Å, at the k-point (¼, ¼, ¼). Charged cells have Kumagai and Oba's correction, with r²SCAN's static permittivity (a mean of 11.4), and the two cells are aligned by the potential at the atoms farthest from the cores. A charge counts only where our own test finds its carriers bound to the defect, and not spread through the cell or along a core. A carrier that only a hybrid's own relaxation would trap is missed.", "search": "At the core the learned potential PET-MAD made 54 relaxations, from unlike sites and from random leaps. At each charge of the main search another learned potential relaxed 32 starts. DFT relaxed 18 structures: the lowest of those and some sites picked for their strain or bonding, and at other charges its own lowest and some with a bond opened. The perfect crystal was searched likewise, with 3 in DFT.", "known_errors": "This kind of calculation missed its small check against measurements. In Si, r²SCAN binds neutral O 44% and neutral B 90% more strongly than measured, and neutral Au 53% more weakly, though measurements average over sites. A weaker check of sites, mostly against images of nitride alloys, passed with 9 of 10: in eight cases in GaN, AlN and diamond (four from one experiment) r²SCAN puts the solute on the observed side of the core, as its size alone would, and in GaN it picks the dislocation that gathers more Al, but not the one that gathers more Mg. Binding energies in other hosts, and the charge levels, are unchecked. In 15 repeats, a cell with 1.8 times the atoms changed r²SCAN's binding by 0.025 eV (3%) on average, and by up to 0.08 eV (20%) for a charged dopant in GaAs. In 5, a longer line changed it by 0.016 eV (1%) on average. In 29 random cases, two searches from different seeds, one twice as wide and neither with exchanges of atoms, gave main values within 0.05 eV in 25. For a vacancy and an interstitial in SiC they differed by 0.6 and 0.7 eV (19 and 66%). In 6 cases the energy at some charge differed by over 0.1 eV, so the other charges and the levels are less sure. On 67 bindings in 14 semiconductors, r²SCAN in VASP differed by 0.024 eV (2%) on average, and at most by 0.18 eV (43%), for Cu in InP. That leaves out five in which VASP ended in another spin state, and those in which it gave no value. In 58 tests of r²SCAN, PBEsol and RPBE on small cells, these settings gave forces within 0.5% of those at 600 eV with the default cores.", "doubts": ["A charged defect's binding here includes the electrostatic potential of a charged line, which depends on the distance to the other core, and in a real crystal on its screening.", "Some of these results are doubtful; see the notes after them."], "charge": {"at_the_core": -1, "in_the_perfect_crystal": -1}, "binding_energy_eV": {"r²SCAN": 0.23, "HSE06": 0.21, "dielectric-dependent r²SCAN hybrid": 0.23}, "agreement": "All find attraction. They span 0.02 eV, or 9% of their mean size.", "by_charge": {"+3": {"r²SCAN at the core": "4 Ga at 1.94–2.02 Å, 0.0 μB, but not stable while the clean core is neutral, so the core itself may hold these carriers", "r²SCAN in the perfect crystal": "not calculated"}, "+2": {"r²SCAN at the core": "4 Ga at 1.94–2.01 Å, 1.0 μB, but not stable while the clean core is neutral, so the core itself may hold these carriers", "r²SCAN in the perfect crystal": "not calculated"}, "+1": {"r²SCAN at the core": "4 Ga at 1.97 Å, 0.0 μB", "r²SCAN in the perfect crystal": "leaves holes in a band"}, "0": {"r²SCAN at the core": "4 Ga at 1.97–1.99 Å, 1.0 μB", "r²SCAN in the perfect crystal": "leaves holes in a band"}, "−1": {"r²SCAN at the core": "4 Ga at 1.96–1.99 Å, 0.0 μB", "r²SCAN in the perfect crystal": "4 Ga at 2.03 Å, 0.0 μB", "binding_eV": {"r²SCAN": 0.23, "HSE06": 0.21}}}, "charge_levels": {"about": "Transitions between the charges that count, in eV above the perfect crystal's valence edge, so with no shallow, hydrogen-like ones. HSE06 has only the charges that r²SCAN makes stable in or near its gap, at the core or in the crystal. The core's are given only within the window in which the clean core stays neutral, as judged by the clean array's bands and by opening a bond to trap two carriers.", "r²SCAN": {"crystal's_gap": 1.85, "in_the_perfect_crystal": "none found", "window": [0.34, 1.14], "at_the_core": {"+1/−1": 0.55}, "binding_eV_with_the_Fermi_level_at_the_window's_ends": [0.65, 0.23]}, "HSE06": {"crystal's_gap": 2.23, "in_the_perfect_crystal": "none found", "window": [0.5, 1.59], "at_the_core": {"+1/−1": 0.87}, "binding_eV_with_the_Fermi_level_at_the_window's_ends": [0.95, 0.21]}}, "by_place": {"about": "r²SCAN's binding at each unlike place that it relaxed, with the charge −1 there and in the perfect crystal. ", "columns": ["x from the core's middle (Å)", "y", "the clean site's volume (% over the crystal's)", "nearest atoms", "binding (eV)"], "rows": [[0.0, -5.7, -7.2, "4 Ga at 1.96–1.99 Å", 0.23], [9.5, -8.2, -0.1, "4 Ga at 2.01–2.03 Å", 0.02, "between the dislocations"], [1.7, -3.0, -6.3, "4 Ga at 1.94–2.02 Å", -0.16], [2.8, -0.1, 2.2, "4 Ga at 2.01–2.10 Å", -0.45], [0.0, 2.5, 24.3, "4 Ga at 2.08–2.23 Å", -1.48]]}, "structures_in_r²SCAN": {"about": "Of the main states. Atoms are given in Å from the guest, with z along the line, and at the core y normal to {001}. The crystal's nearest neighbours are 2.36 Å apart. A Löwdin charge depends on its basis, and suits only a comparison of the two places.", "clean_core": {"period_ang": 3.86, "in_7.71_ang_of_line": {"rings_of_3_4_5_or_7_atoms": {"5": 4, "7": 4}, "atoms_without_their_four_usual_neighbours": {"Ga bonded to 1 Ga and 3 P": 4}}, "shortest_and_longest_bonds_ang": {"Ga–P": [2.27, 2.62], "Ga–Ga": [2.42, 2.42]}, "least_and_greatest_bond_angle_deg": [99, 133]}, "at_the_core": {"ang_from_the_core's_middle": 5.7, "side": "the extra half-plane's (compressed)", "clean_site's_Voronoi_volume_percent_over_the_crystal's": -7.2, "clean_site's_neighbours": {"Ga": 4}, "electron's_potential_energy_at_the_clean_site_over_the_far_atoms'_eV": 0.65, "nearest_atoms": "4 Ga at 1.96–1.99 Å", "ang_off_its_site": 0.0, "host_atoms_that_moved_over_0.3_bonds": 0, "Lowdin_charge_e": -0.79, "moment_added_to_the_cell_muB": 0.0, "charge_correction_eV": 0.06, "atoms": ["C 0.00 0.00 0.00", "Ga -1.64 -1.07 0.00", "Ga 1.64 -1.07 0.00", "Ga 0.00 1.13 -1.65", "Ga 0.00 1.13 1.65", "P -1.90 -2.48 -1.88", "P 1.90 -2.48 -1.88", "P -1.90 -2.48 1.88", "P 1.90 -2.48 1.88", "P -3.67 0.11 0.00", "P 3.67 0.11 0.00", "P 1.72 2.67 -1.89", "P -1.71 2.67 -1.89", "P 1.71 2.67 1.89", "P -1.71 2.67 1.89", "P 0.00 0.04 -3.77", "P 0.00 0.04 3.77", "Ga 1.22 3.96 0.00", "Ga -1.21 3.96 0.00"]}, "in_the_perfect_crystal": {"nearest_atoms": "4 Ga at 2.03 Å", "ang_off_its_site": 0.0, "host_atoms_that_moved_over_0.3_bonds": 0, "Lowdin_charge_e": -0.76, "moment_added_to_the_cell_muB": 0.0, "charge_correction_eV": 0.06, "atoms": ["C 0.00 0.00 0.00", "Ga 0.00 -2.03 0.00", "Ga 1.91 0.68 0.00", "Ga -0.95 0.68 1.66", "Ga -0.95 0.67 -1.66", "P 1.09 -3.09 1.88", "P 1.09 -3.09 -1.88", "P 3.27 0.01 1.88", "P 3.27 0.01 -1.88", "P -2.17 -3.09 0.00", "P -3.26 0.01 1.90", "P -1.09 3.08 -1.90", "P 2.19 3.08 0.00", "P -1.09 3.08 1.90", "P -3.27 0.01 -1.90", "P -0.01 0.01 3.79", "P -0.01 0.01 -3.79"]}}, "notes_on_the_results": {"doubts": ["So whatever happens over about 5 Å from a core may owe more to the cell than to a lone dislocation."]}, "run_times": ["r²SCAN relaxation of the host alone in the dipole's cell, with a search for lower electronic states, in our DFT code (560 atoms): 37 s on one H200.", "a search of a defect's sites and shapes, with the learned potential PET-MAD, 2 runs (560 to 576 atoms): 121 to 164 s each on 16 vCPUs (Intel Xeon).", "r²SCAN relaxation of the defect in the dipole's cell, with a search for lower electronic states, in our DFT code, 18 runs (560 atoms): 41 to 102 s each on one H100.", "relaxations with a learned potential, and not DFT, 8 runs (560 to 576 atoms): 2 to 10 s each on one shared H100.", "r²SCAN relaxation of the host after the guest has left, in the dipole's cell, with a search for lower electronic states, in our DFT code, 2 runs (560 atoms): 56 to 57 s each on one H100.", "HSE06 single point of the defect in the dipole's cell, with a search for lower electronic states, in our DFT code, 3 runs (560 atoms): 84 to 87 s each on one H100.", "HSE06 single point of the host alone in the dipole's cell, with a search for lower electronic states, in our DFT code (560 atoms): 84 s on one H200.", "r²SCAN relaxation of carriers that the clean core traps, in the dipole's cell, with a search for lower electronic states, in our DFT code (560 atoms): 41 s on one H200.", "HSE06 single point of carriers that the clean core traps, in the dipole's cell, with a search for lower electronic states, in our DFT code (560 atoms): 81 s on one H100.", "r²SCAN relaxation of carriers that the clean core traps, in the dipole's cell, with a search for lower electronic states, in our DFT code (560 atoms): 63 s on one H100.", "dielectric-dependent r²SCAN hybrid single point of the defect in the dipole's cell, with a search for lower electronic states, in our DFT code (560 atoms): 114 s on one H100.", "dielectric-dependent r²SCAN hybrid single point of the host alone in the dipole's cell, with a search for lower electronic states, in our DFT code (560 atoms): 104 s on one H200.", "r²SCAN relaxation of the host alone in the perfect supercell, with a search for lower electronic states, in our DFT code (576 atoms): 35 s on one H200.", "r²SCAN relaxation of the defect in the perfect supercell, with a search for lower electronic states, in our DFT code, 3 runs (576 atoms): 42 to 85 s each on one H100.", "HSE06 single point of the defect in the perfect supercell, with a search for lower electronic states, in our DFT code (576 atoms): 93 s on one H100.", "HSE06 single point of the host alone in the perfect supercell, with a search for lower electronic states, in our DFT code (576 atoms): 79 s on one H200.", "dielectric-dependent r²SCAN hybrid single point of the defect in the perfect supercell, with a search for lower electronic states, in our DFT code (576 atoms): 122 s on one H100.", "dielectric-dependent r²SCAN hybrid single point of the host alone in the perfect supercell, with a search for lower electronic states, in our DFT code (576 atoms): 112 s on one H200."]}